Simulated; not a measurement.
{"formula": "Y2Pd4SnGe3", "space_group": "P-4m2", "property": "plasma frequency and Fermi velocity", "method": {"name": "r²SCAN", "program": "The DFT code and BoltzTraP2 26.3.1", "known_error": "In our tests on 28 metals, its plasma frequencies missed the measured ones by 13% in the median and were mostly too high, most of all in the magnets Fe and FeSn, at 1.7 and 2.6 times the measured."}, "notes": ["BoltzTraP2 interpolated the bands from 1768 irreducible k-points. The sums over the Fermi surface are at 300 K, without spin–orbit coupling. The plasma frequency is Drude's, unscreened. All electrons are taken to have one mean free path λ, which isn't calculated. Correlations that make electrons heavier are left out."], "values": {"plasma_frequency_eV": 5.05, "rms_fermi_velocity_1e5_m_per_s": 5.99, "resistivity_times_mean_free_path_1e-16_ohm_m2": 12.2, "lowest_plasma_frequency_eV": 4.63, "highest_plasma_frequency_eV": 5.24, "resistivity_times_mean_free_path_along_best_axis_1e-16_ohm_m2": 11.0, "resistivity_times_mean_free_path_along_worst_axis_1e-16_ohm_m2": 15.5}, "structure": {"cell": {"a": 4.183, "c": 10.882}, "sites": [["Y", "2g", 0, 0.5, 0.2333], ["Pd", "1a", 0, 0, 0], ["Pd", "1b", 0.5, 0.5, 0], ["Pd", "2g", 0, 0.5, 0.6486], ["Sn", "1c", 0.5, 0.5, 0.5], ["Ge", "1d", 0, 0, 0.5], ["Ge", "2g", 0, 0.5, 0.8707]], "relaxed_in": "r²SCAN", "starting_structure": "a calculated one from the Alexandria database"}, "ground_state": {"method": "r²SCAN", "program": "dft", "energy_above_hull_meV_per_atom": 52, "magnetic_order": "none"}, "notes_on_the_results": {"notes": ["The plasma frequency is 5.24 eV in the ab plane and 4.63 along c, with a root mean square of 5.05. On their own k-mesh, these sums have 0.52 states per eV and atom at the Fermi level.", "The resistivity times λ is 11.0 × 10⁻¹⁶ Ω m² in the ab plane and 15.5 along c, with a harmonic mean of 12.2."]}, "run_times": {"this_property": ["r²SCAN single point with band energies (10 atoms, 256 k-points, bands at 50 k-points): 25 s on 4 vCPUs (AMD EPYC).", "r²SCAN single point with band energies, 9 runs (10 atoms, 256 k-points): from 21 s (bands at 276 k-points) to 42 s (bands at 884 k-points) on 16 vCPUs, summing to 4.7 min.", "BoltzTraP2, band interpolation and Boltzmann transport, 5 runs (10 atoms, 6 bands): from 6 s (50 irreducible k-points) to 24 s (1,768 irreducible k-points) on 4 vCPUs (Intel Xeon), summing to 51 s.", "Together these used 79 vCPU-minutes."]}}